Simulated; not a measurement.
{"formula": "CaY2SnO6", "space_group": "R3", "property": "elastic stiffness", "method": {"name": "r²SCAN, from the stresses under strains of about 1% with the atoms relaxed, at 0 K", "program": "dft", "known_error": "In our tests of r²SCAN on semiconductors and insulators without moments, the bulk modulus was typically 6% from the measured one (167 crystals), and the shear modulus 4%, mostly too high (57)."}, "notes": ["The constants are the independent ones, in Voigt's notation, with x along a and y in the plane of a and b.", "The first three moduli are a polycrystal's, as Hill's means of Reuss's and Voigt's bounds, and they give the sound speeds and the Debye temperature. The hydrostatic bulk modulus is a single crystal's, in the limit of zero pressure. The minimum conductivity is Cahill's estimate of what vibrations alone would carry in the same solid fully disordered, at high temperature, and isn't the crystal's.", "An elastically stable crystal can still have unstable vibrations.", "The values leave out spin–orbit coupling.", "The remaining notes are on the crystal's structure and ground state.", "The gap in r²SCAN is typically 20 to 30% too narrow, by our tests."], "values": {"bulk_modulus_GPa": 138, "shear_modulus_GPa": 63.2, "young_modulus_GPa": 165, "poisson_ratio": 0.3, "elastically_stable": true, "elastic_constants_GPa": {"C11": 253, "C12": 126, "C13": 87.3, "C33": 173, "C44": 65.9, "C14": 5.3, "C15": 8.8}, "density_g_per_cm3": 5.17, "hydrostatic_bulk_modulus_GPa": 134, "bulk_modulus_bounds_GPa": [134, 142], "shear_modulus_bounds_GPa": [62.2, 64.3], "universal_anisotropy_index": 0.23, "bulk_over_shear_modulus": 2.18, "young_moduli_along_x_y_z_GPa": [174, 174, 132], "linear_compressibilities_along_x_y_z_per_TPa": [1.7, 1.7, 4.08], "longitudinal_sound_speed_km_per_s": 6.55, "transverse_sound_speed_km_per_s": 3.5, "mean_sound_speed_km_per_s": 3.91, "debye_temperature_K": 484, "minimum_lattice_thermal_conductivity_W_per_m_K": 1.3}, "structure": {"cell": {"a": 5.678, "c": 14.918}, "sites": [["Ca", "3a", 0, 0, 0], ["Y", "3a", 0, 0, 0.2184], ["Y", "3a", 0, 0, 0.7219], ["Sn", "3a", 0, 0, 0.5111], ["O", "9b", 0.0051, 0.3704, 0.7792], ["O", "9b", 0.0553, 0.6689, 0.2723]], "relaxed_in": "r²SCAN", "starting_structure": "a calculated one from the Alexandria database"}, "ground_state": {"method": "r²SCAN", "program": "dft", "energy_above_hull_meV_per_atom": 58, "magnetic_order": "none"}, "run_times": {"this_property": ["r²SCAN relaxation in a fixed cell for the elastic constants, 4 runs (10 atoms, 5×5×5 k-mesh): from 12 s (4 steps) to 15 s (5 steps) on 16 vCPUs (AMD EPYC), summing to 53 s.", "r²SCAN relaxation in a fixed cell for the elastic constants (10 atoms, 5×5×5 k-mesh, 3 steps): 13 s on 4 vCPUs (AMD EPYC).", "Together these used 15 vCPU-minutes."]}}